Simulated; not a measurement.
{"formula": "La2NiPtC", "space_group": "P4/mmm", "property": "electric field gradients and quadrupole couplings", "method": {"name": "r²SCAN", "program": "our DFT code", "known_error": "These runs use's own PAW data, which differ from the ground state's."}, "notes": ["The gradients are for atoms at rest. Vzz is the tensor's principal value of largest size. A coupling is the size of eQVzz/h, for the isotope's tabulated quadrupole moment Q (Stone, IAEA, INDC(NDS)-0833, 2021).", "Spin–orbit coupling is left out, which can move the gradients at and beside Pt. In our tests it moved some heavy elements' by next to nothing, and Bi's in Bi₂Se₃ by over half.", "We haven't compared a gradient at Pt with measurement, so the known error doesn't cover it."], "caution": "Some of these results are doubtful; see the notes after them.", "values": {"sites": {"La": {"Vzz_1e21_V_per_m2": -28.3, "asymmetry": 0.29, "isotope": "139La", "quadrupole_coupling_size_MHz": 141, "highest_NQR_line_MHz": 29.9}, "Ni": {"Vzz_1e21_V_per_m2": -6.34, "asymmetry": 0.0, "isotope": "61Ni", "quadrupole_coupling_size_MHz": 24.8, "highest_NQR_line_MHz": 12.4}, "Pt": {"Vzz_1e21_V_per_m2": -0.25, "asymmetry": 0.0, "Vzz_axis": "along c"}, "C": {"Vzz_1e21_V_per_m2": -2.6, "asymmetry": 0.0}}}, "structure": {"cell": {"a": 5.311, "c": 3.614}, "sites": [["La", "2e", 0, 0.5, 0.5], ["Ni", "1a", 0, 0, 0], ["Pt", "1c", 0.5, 0.5, 0], ["C", "1b", 0, 0, 0.5]], "relaxed_in": "r²SCAN", "starting_structure": "a calculated one from the Alexandria database"}, "ground_state": {"method": "r²SCAN", "program": "our DFT code", "energy_above_hull_meV_per_atom": 77, "magnetic_order": "none"}, "notes_on_the_results": {"notes": ["At Pt, a coarser mesh of k-points changes the gradient by 17%.", "By Löwdin's projections in our DFT code, Pt's d orbitals hold 9.10 electrons, and dxy + dx²−y² − (dxz + dyz)/2 − dz² is +0.03, with z along the axis of Vzz. These counts move charge from anions to cations, so they compare only between sites with like neighbours, and to about 0.03 electron. A positive imbalance makes Vzz more positive, but uneven p orbitals, which aren't counted, often outweigh it.", "The gradient at Pt is what is left of large parts that cancel.", "The gradient at Ni is less sure than the known error says. In our repeats of gradients over 0.3 × 10²¹ V/m² that passed our other checks, our DFT code's and VASP's sizes differed by over a quarter at 17 of 48 sites of Ni, against 4% of the sites of most other elements.", "At La, Ni and C, a coarser mesh of k-points may change the gradient by up to a quarter, or by 0.04 × 10²¹ V/m² where it is small."]}, "run_times": {"this_property": ["Our DFT code, r²SCAN single point with electric field gradients (5 atoms, 3,872 k-points): 29 s on 4 vCPUs (Intel Xeon).", "Our DFT code, r²SCAN single point with electric field gradients on a coarser k-mesh as a check (5 atoms, 1,782 k-points): 24 s on 4 vCPUs (Intel Xeon).", "Our DFT code, r²SCAN single point (5 atoms, 882 k-points): 15 s on 4 vCPUs (AMD EPYC).", "Together these used 4.5 vCPU-minutes."]}}